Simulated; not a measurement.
{"formula": "Mg3Sb2", "space_group": "R-3c", "property": "refractive index and optical absorption", "method": {"name": "r²SCAN with spin–orbit coupling, by independent particles, with the shift that would give HSE06's gap without the coupling, and without excitons, local fields or phonons", "program": "dft", "known_error": "In our tests it missed 15 measured gaps of compounds of Tl, Pb or Bi by 0.4 eV on average, mostly too low, and eight refractive indices were 4% too high."}, "notes": ["Each transition is smeared by 0.1 eV, which limits how well an onset is placed."], "caution": "Some of these results are doubtful; see the notes after them.", "structure": {"cell": {"a": 7.346, "c": 17.445}, "sites": [["Mg", "18e", 0.2639, 0, 0.25], ["Sb", "12c", 0, 0, 0.1236]], "relaxed_in": "r²SCAN+rVV10", "starting_structure": "a calculated one from the Alexandria database"}, "values": {"refractive_index_at_long_wavelengths": 3.24, "electronic_permittivity": 10.5, "refractive_index_at_589_nm": 4.09, "refractive_index_at_589_nm_by_polarisation": {"across c": 4.06, "along c": 4.15}, "birefringence_at_long_wavelengths": 0.01, "birefringence_at_589_nm": 0.095, "abbe_number": null, "onset_of_direct_absorption_at_1_per_μm_eV": 1.92, "onset_above_band_gap_eV": 1.63, "onset_of_direct_absorption_at_10_per_μm_eV": 2.29, "direct_absorption_at_589_nm_per_μm": 4.2, "efficiency_of_an_ideal_solar_cell_0.5_μm_thick_by_direct_absorption_percent": 1.5}, "ground_state": {"method": "r²SCAN+rVV10", "program": "dft", "energy_above_hull_meV_per_atom": 52, "magnetic_order": "none"}, "notes_on_the_results": {"notes": ["Every transition is moved up by 0.06 eV, which without the coupling would make the least direct gap 0.38 eV, as in HSE06. The coupling narrows r²SCAN's least direct gap by 0.09 eV, to 0.23 eV, which the shift makes 0.29 eV. It narrows r²SCAN's band gap by 0.09 eV, and the same change turns the 0.38 eV in HSE06 into 0.29 eV.", "Direct absorption that is under 1 per μm, but can still matter in a thick piece, begins at the least direct gap of 0.29 eV. The absorption at 589 nm is rough: near that height above the edge, a sum on this k-mesh without the coupling is up to 20% off the converged absorption. The absorption that is given below without the coupling is the converged one.", "Some polarisation reaches 1 per μm at 1.85 eV, and at 1.99 eV all of them do, a spread of 0.14 eV. By axis, it is first reached at 1.99 eV across c and 1.85 eV along c.", "Up to 7 eV, the mean ε₂, smoothed by 0.1 eV, has a peak of 31 at 3.5 eV.", "Light of 589 nm lies above the direct gap, so the index there is the real part of a complex one, which we haven't tested and which can change fast with the wavelength. The mean index rises by 0.5074 from 656 to 486 nm, for an Abbe number of 6.1, which doesn't count, since the crystal absorbs at or near those wavelengths.", "Sunlight (AM1.5G) offers 69.0 mA/cm² above the band gap of 0.29 eV, of which a film 500 nm thick on a mirror, with no reflection at its front, absorbs 29.2. With only the radiative loss of a perfect absorber with that gap, a film's efficiency would be 1.5%.", "Without the coupling, by the same functional and shift, absorption would reach 1 per μm at 1.97 eV, which is 1.59 eV above its band gap of 0.38 eV; the spread between polarisations would be 0.14 eV; at 589 nm the absorption would be 3.0 per μm and the index 4.06; a film's efficiency would be 2.7%.", "The onsets share the error of HSE06's gap. In our tests on 27 semiconductors to which it gave under 1 eV, HSE06 missed the measured gap by 0.2 eV on average.", "The remaining notes are on the crystal's structure and ground state.", "The crystal lies 52 meV per atom above another structure of this formula, one from the Materials Project in space group Ia-3.", "Another structure of this formula, a measured one (COD 1539534) in space group P-3m1, lies 45 meV per atom below the crystal.", "In r²SCAN+rVV10, a gap as narrow as this crystal's is often half the real one, or less."]}, "run_times": {"this_property": ["r²SCAN single point, 2 runs (10 atoms): 6 s (50 k-points) and 10 s (175 k-points) on 4 vCPUs (Intel Xeon).", "r²SCAN single point with band energies, 3 runs (10 atoms, 108 k-points): from 7 s (bands at 3 k-points) to 15 s (bands at 60 k-points) on 4 vCPUs (Intel Xeon), summing to 30 s.", "HSE06 single point (10 atoms, 4×4×4 k-mesh): 13 s on 16 vCPUs (AMD EPYC).", "HSE06 single point with band energies, 2 runs (10 atoms, 4×4×4 k-mesh, bands at 3 k-points): 22 to 25 s each on 16 vCPUs (AMD EPYC).", "r²SCAN+SOC single point with band energies (10 atoms, 4×4×4 k-mesh, with a search for the band edges over many further k-points): 7 s on 16 vCPUs (AMD EPYC).", "r²SCAN+SOC ground state and band symmetries (10 atoms, 4×4×4 k-mesh): 38 s on 16 vCPUs (Intel Xeon).", "r²SCAN+SOC single point with independent-particle optics (10 atoms, 5×5×5 k-mesh, 15×15×15 k-mesh for the optics, 218 bands): 4.6 min on 16 vCPUs (AMD EPYC).", "r²SCAN single point with independent-particle optics (10 atoms, 5×5×5 k-mesh, 15×15×15 k-mesh for the optics, 109 bands): 38 s on 16 vCPUs (AMD EPYC).", "r²SCAN single point with independent-particle optics (10 atoms, 5×5×5 k-mesh, 109 bands, k·p interpolation between the k-points): 74 s on 4 vCPUs (Intel Xeon).", "Together these used 2.0 vCPU-hours."]}}